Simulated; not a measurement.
{"formula": "CrCo4Ga3", "space_group": "P4/mmm", "property": "relaxed structure and formation energy", "method": {"name": "r²SCAN", "program": "dft", "known_error": "On magnetic metals in our tests, it missed measured formation enthalpies by 0.08 eV per atom and volumes by 2% on average. Its competing phases and elements may have used any of our builds. Put on one zero, their energies agreed within 0.13 meV per atom in nine of ten, but about one magnetic run in fifty ended in another state."}, "notes": ["A learned potential took the relaxation's first steps, and DFT finished it. No distortion of lower symmetry was looked for, except any that an order of spins or orbitals brings, so the crystal may be unstable against one.", "The hull is built from a list of measured and predicted phases of these elements, in the same method. Most of those were relaxed by a learned potential and then loosely by DFT, which in a few left the potential's cell as it was.", "In our tests the cohesive energies of 22 transition metals missed by 0.4 eV per atom on average, and a compound carries its elements' errors in proportion.", "The states at the Fermi level are averaged over about 0.1 eV.", "A label such as Co1 counts that element's sites, in the structure's order.", "Our list of phases has no other structure of this formula, so none was compared.", "r²SCAN puts the magnetic metals Cr, Fe and Co too low in energy beside many of their compounds, so one that has been made can seem unstable, most of all where that element is among its competing phases. In our tests, the formation energies of CoSb, Co₂P, Zr₂Co, HfCo₂, FeGe, FeSi and Cr₃Si lay about 0.1 to 0.2 eV per atom above measured ones, but those of Pt's alloys with Cr or Fe (CrPt₃, FePt, FePt₃ and Fe₃Pt) lay about as far below.", "r²SCAN can give a metal moments that are too large, or that the real one lacks, and can choose the wrong order."], "caution": "Some of these results are doubtful; see the notes after them.", "values": {"formation_energy_eV_per_atom": -0.104, "energy_above_hull_meV_per_atom": 37, "cohesive_energy_eV_per_atom": 3.97, "band_gap_eV": 0.0, "states_at_fermi_level_per_eV_per_atom": 0.43, "unenhanced_sommerfeld_coefficient_mJ_per_K2_per_mol_of_atoms": 1.02, "density_g_per_cm3": 8.89, "volume_Å3_per_atom": 11.6, "magnetic_order": "antiferromagnetic", "kind_of_order_is_decided_in_this_method": false, "net_moment_μB_per_formula_unit": 0.0, "dimensions_of_bonding": 3, "is_polar": false, "nearest_neighbours_Å": {"Co–Ga": 2.46, "Cr–Co": 2.46}, "neighbours": {"Cr": "8 Co at 2.46 Å, 2 Ga at 2.83 Å and 4 Cr at 2.85 Å", "Co1": "4 Cr at 2.46 Å, 4 Ga at 2.46 Å and 6 Co (1 at 2.82, 4 at 2.85 and 1 at 2.90 Å)", "Co2": "8 Ga (4 at 2.46 and 4 at 2.50 Å) and 6 Co (1 at 2.84, 4 at 2.85 and 1 at 2.90 Å)", "Ga1": "8 Co at 2.46 Å and 6 Ga (4 at 2.85 and 2 at 2.90 Å)", "Ga2": "8 Co (4 at 2.46 and 4 at 2.50 Å), 1 Cr at 2.83 Å and 5 Ga (4 at 2.85 and 1 at 2.90 Å)"}, "lowest_mixture_of_other_formulas": [{"formula": "CoGa", "space_group": "Pm-3m", "share_of_atoms": 0.75, "formation_energy_eV_per_atom": -0.189, "structure_is_from": "the Materials Project"}, {"formula": "Co", "share_of_atoms": 0.125}, {"formula": "Cr", "share_of_atoms": 0.125}], "energy_above_that_mixture_meV_per_atom": 37}, "measured": ["Measured on CoCr0.25Ga0.75 (alloy): saturation moment per atom 0.35 μB (0 K, quenched, bulk magnetic measurements)."], "structure": {"cell": {"a": 2.846, "c": 11.455}, "sites": [["Cr", "1a", 0, 0, 0], ["Co", "2h", 0.5, 0.5, 0.1231], ["Co", "2h", 0.5, 0.5, 0.3762], ["Ga", "1b", 0, 0, 0.5], ["Ga", "2g", 0, 0, 0.2467]], "relaxed_in": "r²SCAN", "before_relaxation": {"source": "a calculated one from the Alexandria database", "space_group": "P4/mmm", "cell": {"a": 2.874, "c": 11.502}, "sites": [["Cr", "1a", 0, 0, 0], ["Co", "2h", 0.5, 0.5, 0.1197], ["Co", "2h", 0.5, 0.5, 0.3742], ["Ga", "1b", 0, 0, 0.5], ["Ga", "2g", 0, 0, 0.2457]]}}, "notes_on_the_results": {"notes": ["The formation energy is relative to antiferromagnetic bcc Cr, ferromagnetic fcc Co (lower in r²SCAN than its usual form) and α-Ga.", "The magnetic order is undecided, since the lowest states are too close to rank with confidence."]}, "run_times": {"relaxation_and_ground_state": ["The learned potential PET-OMat, first guess at the structure, which DFT may not use (8 atoms): 11 s on 4 vCPUs (AMD EPYC).", "r²SCAN single point, 16 runs: from 9 s (8 atoms, 98 k-points, spin-polarised) to 71 s (8 atoms, 484 k-points, spin-polarised, light settings) on 4 vCPUs (AMD EPYC), summing to 8.4 min.", "r²SCAN single point, 11 runs (spin-polarised): from 15 s (16 atoms, 256 k-points, light settings) to 60 s (32 atoms, 128 k-points, light settings) on 16 vCPUs (AMD EPYC), summing to 5.2 min.", "r²SCAN relaxation, 4 runs (spin-polarised): from 20 s (8 atoms, 392 k-points, 6 steps) to 60 s (32 atoms, 120 k-points, 6 steps) on 16 vCPUs (AMD EPYC), summing to 2.4 min.", "r²SCAN single point with band energies (16 atoms, 576 k-points, bands at 126 k-points, spin-polarised): 37 s on 16 vCPUs (AMD EPYC).", "Together these used 2.8 vCPU-hours."]}}